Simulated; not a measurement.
{"formula": "Tl2TcCl4F2", "space_group": "C2/m", "property": "altermagnetism and spin splitting", "method": {"name": "r²SCAN+rVV10", "program": "dft", "known_error": "Its classing of a given order agreed with a second analysis for all 137 antiferromagnets in our tests, so it is as sure as the calculated order and structure."}, "notes": ["These values belong to the calculated collinear order, which may well not be the real one, and another order would have others.", "The values leave out spin–orbit coupling.", "The remaining notes are on the crystal's structure and ground state.", "Without a U, the gap in r²SCAN+rVV10 of a compound with moments on an open d shell can be several times too narrow.", "r²SCAN+rVV10 can choose the wrong magnetic order, or give one to a crystal that really has none."], "values": {"is_altermagnet": false, "largest_spin_moment_within_a_sphere_μB": 1.62}, "structure": {"cell": {"a": 10.965, "b": 6.82, "c": 5.514, "beta": 100.73}, "sites": [["Tl", "4i", 0.3287, 0, 0.6854], ["Tc", "2a", 0, 0, 0], ["Cl", "8j", 0.0976, 0.2462, 0.8036], ["F", "4i", 0.1412, 0, 0.2701]], "relaxed_in": "r²SCAN+rVV10", "starting_structure": "a calculated one from the Alexandria database"}, "ground_state": {"method": "r²SCAN+rVV10", "program": "dft", "energy_above_hull_meV_per_atom": 30, "magnetic_order": "antiferromagnetic"}, "notes_on_the_results": {"notes": ["In the calculated order, spins are opposed in all of the Tc–Tc pairs at 5.51 Å and in all at 6.46 Å. The real crystal's pattern can be another.", "It isn't an altermagnet, since a translation takes one spin's atoms to the other's, which makes the two spins' bands the same at every k-point. None of the orders that were searched is one."]}}